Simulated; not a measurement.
{"formula": "Ba2Pd4AuSn3", "space_group": "P-4m2", "property": "optical response and colour of a metal", "method": {"name": "r²SCAN", "program": "dft", "known_error": "In our tests on 21 metals, its reflectance near 633 nm missed the measured one by 4 percentage points in the median, but by 19 to 28 in copper, TiN and AuAl₂, and in an earlier test by 38 in VN."}, "notes": ["The spectrum is that of independent particles, without local fields or spin–orbit coupling. The free electrons' damping isn't calculated, but taken as 0.1 eV. The transitions between bands are smeared by 0.1 eV, and their lifetimes, which would smooth peaks and dips, are left out.", "A reflectance is a flat surface's at normal incidence, and the colour is that of its mirror reflection in daylight. They and ε are means over polarisations. The film is free-standing and has that mean ε, and the sunlight is AM1.5G. The sphere is far smaller than the wavelength, and a value for a range is a mean over photon energy.", "The lowest plasmon is taken as the first energy at which ε₁ rises through zero with an ε₂ under 2, or under 5 if that zero is sharp. The strongest peak of energy loss can lie far higher. Over 8 eV ε₁ often grazes zero, so the plasmon can be many eV wide, and another zero could have counted. Its energy hasn't been tested against measurement."], "values": {"unscreened_plasma_energy_of_free_electrons_eV": 4.28, "least_unscreened_plasma_energy_over_polarisations_eV": 2.71, "polarisation_of_plasmon_and_onset": "across c", "lowest_plasmon_eV": 10.89, "interband_onset_eV": null, "reflectance_percent": {"450 nm": 41, "550 nm": 50, "633 nm": 58, "650 nm": 60}, "permittivity_at_633_nm": {"ε1": -5.9, "ε2": 9.7}, "interband_ε2": {"0.5 eV": 63, "0.75 eV": 53, "1 eV": 25, "1.25 eV": 20, "1.5 eV": 14, "2 eV": 9.2, "3 eV": 7.3, "5 eV": 5.7}, "plasmonic_quality_−ε1/ε2_at_633_nm": 0.61, "colour_CIELAB": {"L*": 77, "a*": 2, "b*": 11, "C*": 11}, "sunlight_absorbed_by_an_opaque_piece_percent": 39, "daylight_through_a_10_nm_film_percent": 44, "width_of_hyperbolic_range_eV": 0.0, "absorption_of_a_small_sphere_in_water_um2_per_um3": {"400 to 700 nm": 30, "700 to 1350 nm": 6.7}, "mean_interband_ε2_from_800_to_2500_nm": 33}, "structure": {"cell": {"a": 4.769, "c": 10.609}, "sites": [["Ba", "2g", 0, 0.5, 0.2545], ["Pd", "1a", 0, 0, 0], ["Pd", "1b", 0.5, 0.5, 0], ["Pd", "2g", 0, 0.5, 0.6317], ["Au", "1c", 0.5, 0.5, 0.5], ["Sn", "1d", 0, 0, 0.5], ["Sn", "2g", 0, 0.5, 0.885]], "relaxed_in": "r²SCAN", "starting_structure": "a calculated one from the Alexandria database"}, "ground_state": {"method": "r²SCAN", "program": "dft", "energy_above_hull_meV_per_atom": 37, "magnetic_order": "none"}, "notes_on_the_results": {"notes": ["The free electrons' plasma energy is 4.28 eV (4.9 across c and 2.7 along c). The plasmon is given for light polarised across c, where the crystal conducts best. That polarisation's ε₁ first rises through zero at 3.87 eV, but with an ε₂ of 5.3 that is too damped to count as a plasmon. The lowest zero that is sharp, or has little loss, is the plasmon at 10.89 eV.", "Up to 8 eV, the mean ε₂ of the transitions between bands has a local peak of 6.8 at 4.6 eV. For light polarised across c, the ε₂ of the transitions between bands is already over 1 at 0.3 eV, the lowest energy that is looked at, so no onset is given. A clear window, in which it stays under 1 just above the plasmon, is looked for only where the plasmon lies under 5 eV.", "At 633 nm, depending on the polarisation, it reflects 56% across c and 61% along c, a contrast of 5 points.", "The absorption of a small sphere of it in water has no strong, clear peak between 0.5 and 5 eV, but rises to 67 μm² per μm³ by 5 eV. The sphere's plasmon needs ε₁ near −3.5 and a small ε₂.", "From 6.90 eV to 7.61 eV, ε₁ is negative for one polarisation and positive for another, and that is the widest of several such stretches. But to count as hyperbolic it has to be larger in size than ε₂ in both, and no such range is 0.05 eV wide. Within that stretch it comes nearest at 7.45 eV, where ε is −0.22 + 3.7i across c and 0.22 + 3.9i along c."]}, "run_times": {"this_property": ["r²SCAN single point with independent-particle optics (10 atoms, 256 k-points, 128-point k-mesh for the optics, 179 bands, k·p interpolation between the k-points): 2.9 min on 4 vCPUs (AMD EPYC)."]}}